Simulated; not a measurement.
{"property": "core-level binding energies and their shifts (XPS)", "surface": "α-cristobalite SiO₂(101) with 2.4 OSiMe₃ and 2.4 OH per nm²", "species": "GaMe3 (trimethylgallium), adsorbed whole. Its Ga is bonded to 1 O of the surface.", "structure_from": "r²SCAN+rVV10 in our DFT code relaxed it, after a search with a learned potential. It's the lowest structure found in which the adsorbate stays whole, and its reactions, which may lead lower, weren't searched for. In that functional it lies at -0.68 eV from the clean slab and the free adsorbate.", "series": ["Core levels after adsorption of compounds of Ga on α-cristobalite SiO₂(101) with 2.4 OSiMe₃ and 2.4 OH per nm², changing the ligands", "Core levels after adsorption of the compounds MMe3 on α-cristobalite SiO₂(101) with 2.4 OSiMe₃ and 2.4 OH per nm², changing the central atom M", "Core levels after adsorption of GaMe3 on the metals, nitrides and oxides that meet in selective deposition, changing the surface", "Core levels after adsorption of GaMe3 on α-cristobalite SiO₂(101), changing how the surface is ended"], "slab": "The slab was cut from the bulk crystal, with two sheets of tetrahedra. Its lowest layers are held at the bulk's places, and their cut bonds are capped with H. Its top was annealed with the learned potential PET-MAD-S 1.6, and r²SCAN+rVV10 then chose among several forms. SiMe₃ took the place of H in half of the silanols. Here its cell has 64 O, 36 Si, 57 H, 15 C and Ga in all, on 1.63 nm², which makes 0.61 of the added species per nm². The groups are crowded, and this is one of several ways to place them.", "definition": "A binding energy is the energy that takes one electron out of that atom's core shell, with the other electrons relaxed and the nuclei held, as in the main line of an X-ray photoelectron spectrum (XPS). It counts from the clean face's vacuum level, with the substrate's own lines held where they are on the clean face, as spectra are aligned in practice. A measured spectrum counts from the sample's Fermi level, and so lies several eV lower, so it's the distances between the lines here, the substrate's included, that compare with one. A shift is this line less the other, so that a positive one is a higher binding energy. Its initial-state part is the change in the depth of the shell's Kohn–Sham level without a hole, and its final-state part is the rest, which is negative where the hole is better screened. Satellites, multiplets and vibrations are left out.", "method": "Plane-wave PAW DFT in VASP 6.6.1, in r²SCAN, HSE06 and PBEsol, all on that one structure, with a cutoff of 450 eV, real-space projectors, Gaussian smearing of 0.05 eV, the Γ point, and the Coulomb kernel cut off across the vacuum. The PAW files are O, Si_GW, H, C and Ga_d. Each energy is the difference of two self-consistent total energies, with and without the hole (ΔSCF). The hole is spherical and has no spin, and the rest of the core is frozen. The runs have no spin. The electron leaves the slab. Our own classical correction turns the thin slab, with a hole in every cell, into a thick solid with one hole. It treats the hole as a charge in a layered dielectric (after Komsa and Pasquarello, Phys. Rev. Lett. 110, 095505, 2013), whose permittivity is the slab's own answer to a field in r²SCAN. With a hole the bands' fillings are held, with few or no empty bands, so VASP's warnings of too few bands and of their order are expected. The energy is minimised until a step gains under 3 meV, or for at most 16 steps (twice, if those still gain over 30), in PBEsol from the ground state's orbitals, and then in each other functional from the last one's. That aims at the state which grows out of the ground state, though where the hole pulls an empty level down, electrons can drift into it. Charges are Bader's, from critic2, and count the hole's own. They're only a rough guide to a shift, since a hole makes its atom's basin swell, and the border between two atoms of one element moves easily. So a species' gain of Bader electrons overstates what the hole draws from the slab, most of all where its atom is bonded to the surface. A bond here is a distance within about 0.4 Å of the sum of two covalent radii.", "scale": "The calculation gives only differences, so each functional is made to match one measured line of each element, which no shift depends on: Ga 2p3/2 at 1116.4 eV from the Fermi level in gallium (as given by the X-Ray Data Booklet), with HSE06 made to match r²SCAN on GaMe3 gas instead; C 1s at 290.84 eV in CH4 gas (as given by Wang and Chong, 2025); O 1s at 539.9 eV in H2O gas (as given by Ozaki et al., 2016); Si 2p3/2 at 107.1 eV in SiH4 gas (our estimate from the 107.3 eV that Ozaki et al., 2016 give for Si 2p, which we take for the doublet's centre). ", "known_errors": "Our lab check was on OH, water and small molecules on oxides, half of them on TiO₂. r²SCAN missed 14 measured shifts between two lines of one element in one sample by 0.30 eV on average, or 11% of their mean size (HSE06 by 0.31 eV and PBEsol by 0.29 eV), and by 1.1 at most, and had the right sign in 14 of the 14 of 0.2 eV or more. It missed 4 distances between lines of unlike elements by 0.34 eV on average, or 0.16% (HSE06 by 0.26 eV and PBEsol by 0.53 eV), and by 0.5 at most. That met our own marks. It had no case like this one, with such a species on this sort of substrate, so these values' errors may be larger. The scale of Ga is set in a metallic crystal, and carries over to other materials less well. On such scales r²SCAN's binding energies of gases were off from measurements by -0.1 to +0.1 eV for Sn, -1.2 to -0.3 eV for Ti, -1.1 to -0.3 eV for Cr, +0.3 to +0.4 eV for Fe and +0.2 to +0.9 eV for Co (at most 0.3%), and no other element was tested. A distance between such a line and another element's has that error too, and shifts between like compounds should be surer. On the molecules by which we chose the PAW files, r²SCAN's shifts differed on average from those of all-electron PySCF, whose whole core relaxes, by 0.04 eV for Ga (2%; 4 molecules; 0.29 eV in the final-state part alone), 0.05 eV for C (1%; 10 molecules; 0.03 eV in the final-state part alone), 0.03 eV for O (2%; 8 molecules; 0.05 eV in the final-state part alone) and 0.18 eV for Si (7%; 6 molecules; 0.11 eV in the final-state part alone). In tests on a few insulators and semiconductors, a line moved by 0.03 eV on average and 0.16 at most with the holes twice as far apart, at the same coverage (21 holes, in PBEsol); by 0.03 eV on average and 0.10 at most with a thicker slab (9 holes, in PBEsol); by 0.01 eV on average and 0.08 at most with a finer k-mesh (15 holes, in PBEsol); by 0.03 eV on average and 0.13 at most with a cutoff of 600 eV and exact projectors (9 holes, in r²SCAN). Between our thin slabs of one compound, the distance of the substrate's own lines from each other varies by up to about 0.4 eV (0.7 in SrTiO₃). No shift of a surface species from a free molecule was checked against measurements, and such a one also has the error of the face's vacuum level. The lines are for this coverage, and include the field of the species in the other cells. In three PBEsol tests outside metals, a quarter of the coverage moved a line by 0.14 to 0.37 eV, or 14 to 27% of the species' change to the vacuum level. A line also depends on its structure: bonds 0.02 Å shorter moved one molecule's Hf 4f by 0.22 eV.", "substrate": {"about": "Its own lines are of a hole on one atom near the clean slab's middle, which is only 7 Å under its outermost atoms, moved by their initial-state shifts to the mean of that element's atoms there.", "binding_energy_eV": {"Si 2p3/2": {"r²SCAN": 107.84, "HSE06": 107.87, "PBEsol": 107.58}, "O 1s": {"r²SCAN": 537.27, "HSE06": 537.23, "PBEsol": 537.22}}, "electronic_permittivity_in_the_slab's_middle_in_r²SCAN": 2.2, "change_of_the_vacuum_level_from_the_clean_face's_in_r²SCAN_eV": 0.23}, "lines": [{"line": "Ga 2p3/2", "atom": "Ga1", "which_is": "Ga in GaMe3, bonded to 3 C, and to O of the surface", "atoms_like_it_with_itself": 1, "bond_lengths_ang": {"C": [1.96, 1.98, 1.98], "surface O": [2.24]}, "height_over_the_clean_face's_outermost_heavy_atom_ang": -1.4, "binding_energy_eV": {"r²SCAN": 1121.3, "HSE06": 1121.27, "PBEsol": 1121.15}, "shifts": [{"from": "free GaMe3's Ga bonded to 3 C", "eV": {"r²SCAN": -1.86, "HSE06": -1.88, "PBEsol": -1.93}, "initial-state_part_in_r²SCAN_eV": -0.89, "final-state_part_in_r²SCAN_eV": -0.97}], "in_r²SCAN": {"bader_charge_without_and_with_the_hole_e": [1.31, 1.59], "species'_gain_of_bader_electrons_with_the_hole": 0.14, "correction_for_the_hole's_images_already_included_eV": 2.15}}, {"line": "C 1s", "atom": "C2", "which_is": "C in GaMe3, bonded to 3 H and Ga", "atoms_like_it_with_itself": 3, "bond_lengths_ang": {"H": [1.09, 1.09, 1.09], "Ga": [1.98]}, "height_over_the_clean_face's_outermost_heavy_atom_ang": -0.4, "binding_energy_eV": {"r²SCAN": 288.08, "HSE06": 288.09, "PBEsol": 288.14}, "shifts": [{"from": "free GaMe3's C bonded to 3 H and Ga", "eV": {"r²SCAN": -1.49, "HSE06": -1.51, "PBEsol": -1.54}, "initial-state_part_in_r²SCAN_eV": -0.61, "final-state_part_in_r²SCAN_eV": -0.88}], "in_r²SCAN": {"bader_charge_without_and_with_the_hole_e": [-0.35, -1.2], "species'_gain_of_bader_electrons_with_the_hole": 0.1, "range_of_the_like_atoms'_initial-state_shifts_from_this_one_eV": [-0.22, 0.15], "correction_for_the_hole's_images_already_included_eV": 2.22}}, {"line": "O 1s", "atom": "O3", "which_is": "surface O bonded to H and Si, and to Ga of the species", "atoms_like_it_with_itself": 1, "bond_lengths_ang": {"H": [0.97], "Si": [1.65], "species Ga": [2.24]}, "height_over_the_clean_face's_outermost_heavy_atom_ang": -3.4, "binding_energy_eV": {"r²SCAN": 538.31, "HSE06": 538.28, "PBEsol": 538.2}, "shifts": [{"from": "the substrate's own line", "eV": {"r²SCAN": 1.05, "HSE06": 1.05, "PBEsol": 0.97}, "initial-state_part_in_r²SCAN_eV": 0.92, "final-state_part_in_r²SCAN_eV": 0.13}], "in_r²SCAN": {"bader_charge_without_and_with_the_hole_e": [-1.47, null], "correction_for_the_hole's_images_already_included_eV": 2.08}}], "agreement_of_the_functionals": {"shifts_whose_sign_they_agree_on": 3, "shifts_whose_sign_they_disagree_on": 0, "their_mean_span": "0.06 eV, or 4% of the shifts' mean size"}, "clean_face's_top_atoms'_binding_energies_in_r²SCAN_eV": ["C bonded to 3 H and Si, 0.0 Å deep: 289.00", "O bonded to H and Si, 3.3 Å deep: 537.76", "O bonded to 2 Si, 2.7 Å deep: 536.72", "C bonded to 3 H and Si, 0.8 Å deep: 288.84", "C bonded to 3 H and Si, 1.9 Å deep: 288.60"], "structure": {"about": "In Å, with z along the outward normal. The atoms with lines are numbered, and the rest of the species and the slab's nearest atoms follow.", "cell_ang": [[12.857, 0.0, 0.0], [-2.052, 12.692, 0.0], [0.0, 0.0, 23.0]], "atoms": ["Ga1 0.00 0.00 0.00", "C2 -0.67 1.51 1.09", "O3 0.32 1.14 -1.91", "H -0.70 2.43 0.51", "H -0.07 1.71 1.97", "H -1.69 1.30 1.41", "C -1.36 -1.21 -0.73", "H -1.54 -2.04 -0.04", "H -1.06 -1.64 -1.68", "H -2.31 -0.70 -0.88", "C 1.85 -0.71 0.08", "H 2.51 -0.07 -0.52", "H 2.26 -0.75 1.09", "H 1.85 -1.73 -0.32", "H 0.00 2.05 -1.84", "Si 0.42 0.48 -3.42", "H 3.54 -1.55 -1.53", "H -0.24 -3.29 1.15", "H -3.12 -0.86 1.27", "H -3.61 -3.16 -0.05", "H 1.90 1.98 0.56", "O -3.41 -0.21 -2.98", "H 2.25 -4.07 0.28", "O 0.29 -3.40 -2.90", "H 0.10 4.52 1.73", "O 1.18 -0.93 -3.25", "H 5.05 -0.49 0.03", "O 1.26 1.48 -4.36", "O 4.24 1.79 -1.24", "O -1.04 0.22 -4.04", "H -4.02 1.40 -0.77", "O -2.27 -3.39 -3.39", "O -4.96 -1.43 -1.26", "H 4.26 1.04 1.91", "C -0.63 -4.27 1.45", "H 1.81 3.49 -0.35", "Si -1.06 -4.28 -2.79", "O 4.22 -2.11 -1.90"]}, "run_times": ["the ground state of a slab in VASP, in PBEsol and then r²SCAN and then HSE06, with its answer to a field (173 atoms): 1,965 s on 16 vCPUs (AMD EPYC).", "a core hole of a slab in VASP, in PBEsol and then r²SCAN and then HSE06, 3 runs (173 atoms): 1,799 to 2,160 s each on 16 vCPUs (AMD EPYC)."]}